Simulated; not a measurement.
{"formula": "FeNi", "space_group": "Pnma", "property": "relaxed structure and formation energy", "method": {"name": "r²SCAN", "program": "dft", "known_error": "On magnetic metals in our tests, it missed measured formation enthalpies by 0.08 eV per atom and volumes by 2% on average. Its competing phases and elements may have used any of our builds. Put on one zero, their energies agreed within 0.13 meV per atom in nine of ten, but about one magnetic run in fifty ended in another state."}, "notes": ["A learned potential took the relaxation's first steps, and DFT finished it. No distortion of lower symmetry was looked for, except any that an order of spins or orbitals brings, so the crystal may be unstable against one.", "The hull is built from a list of measured and predicted phases of these elements, in the same method. Most of those were relaxed by a learned potential and then loosely by DFT, which in a few left the potential's cell as it was.", "In our tests the cohesive energies of 22 transition metals missed by 0.4 eV per atom on average, and a compound carries its elements' errors in proportion.", "The states at the Fermi level are averaged over about 0.1 eV.", "A label such as Fe1 counts that element's sites, in the structure's order.", "The formation energy is relative to ferromagnetic bcc Fe and ferromagnetic fcc Ni.", "r²SCAN puts the magnetic metals Cr, Fe and Co too low in energy beside many of their compounds, so one that has been made can seem unstable, most of all where that element is among its competing phases. In our tests, the formation energies of CoSb, Co₂P, Zr₂Co, HfCo₂, FeGe, FeSi and Cr₃Si lay about 0.1 to 0.2 eV per atom above measured ones, but those of Pt's alloys with Cr or Fe (CrPt₃, FePt, FePt₃ and Fe₃Pt) lay about as far below.", "r²SCAN can give a metal moments that are too large, or that the real one lacks, and can choose the wrong order."], "structure": {"cell": {"a": 8.862, "b": 4.135, "c": 4.918}, "sites": [["Fe", "4c", 0.0677, 0.25, 0.2421], ["Fe", "4c", 0.3161, 0.25, 0.4892], ["Ni", "4c", 0.0807, 0.25, 0.7498], ["Ni", "4c", 0.3321, 0.25, 0.9874]], "relaxed_in": "r²SCAN", "before_relaxation": {"source": "a calculated one from the Alexandria database", "space_group": "Pnma", "cell": {"a": 8.793, "b": 4.134, "c": 5.001}, "sites": [["Fe", "4c", 0.0746, 0.25, 0.2471], ["Fe", "4c", 0.3247, 0.25, 0.4947], ["Ni", "4c", 0.0807, 0.25, 0.7506], ["Ni", "4c", 0.3312, 0.25, 0.9938]]}}, "values": {"formation_energy_eV_per_atom": -0.052, "energy_above_hull_meV_per_atom": 52, "cohesive_energy_eV_per_atom": 4.71, "band_gap_eV": 0.0, "states_at_fermi_level_per_eV_per_atom": 0.74, "unenhanced_sommerfeld_coefficient_mJ_per_K2_per_mol_of_atoms": 1.75, "density_g_per_cm3": 8.44, "volume_Å3_per_atom": 11.26, "magnetic_order": "ferromagnetic", "kind_of_order_is_decided_in_this_method": true, "net_moment_μB_per_formula_unit": 3.59, "dimensions_of_bonding": 3, "is_polar": false, "nearest_neighbours_Å": {"Fe–Ni": 2.42}, "neighbours": {"Fe1": "8 Ni at 2.42 to 2.66 Å and 4 Fe (1 at 2.50, 1 at 2.51 and 2 at 2.62 Å) [anticuboctahedron]", "Fe2": "8 Ni at 2.45 to 2.67 Å and 4 Fe (1 at 2.50, 1 at 2.51 and 2 at 2.62 Å) [anticuboctahedron]", "Ni1": "8 Fe at 2.42 to 2.67 Å and 4 Ni (1 at 2.49, 1 at 2.52 and 2 at 2.56 Å) [anticuboctahedron]", "Ni2": "8 Fe at 2.45 to 2.66 Å and 4 Ni (1 at 2.49, 1 at 2.52 and 2 at 2.56 Å) [anticuboctahedron]"}, "lowest_mixture_of_other_formulas": [{"formula": "FeNi3", "space_group": "Pm-3m", "share_of_atoms": 0.609, "formation_energy_eV_per_atom": -0.13, "structure_is_from": "the Materials Project"}, {"formula": "Fe8Ni", "space_group": "I4/mmm", "share_of_atoms": 0.391, "formation_energy_eV_per_atom": -0.044, "structure_is_from": "Alexandria"}], "energy_above_that_mixture_meV_per_atom": 44}, "measured": ["Measured on FeNi (tetrataenite, P4/mmm): density 8.275 g/cm³ (calculated from cell).", "Measured on FeNi (tetrataenite, P4/mmm): density 8.28 g/cm³.", "Measured on Fe0.5Ni0.5 (alloy, Fm-3m): saturation moment per atom 1.65 μB (magnetisation).", "Measured on FeNi (alloy, Fm-3m): saturation moment per atom 1.64 μB (magnetic induction).", "Measured on FeNi (P4/mmm): volume 11.49 Å³/atom (diffraction)."], "notes_on_the_results": {"notes": ["The crystal lies 52 meV per atom above another structure of this formula, a measured one (COD 9010017) in space group P4/mmm. That structure has a formation energy of −0.105 eV per atom and 11.2 Å³ per atom, and is listed with 2 atoms in its primitive cell. On its own mesh of k-points, that structure's gap is zero in r²SCAN."]}, "run_times": {"relaxation_and_ground_state": ["The learned potential PET-OMat, first guess at the structure, which DFT may not use (16 atoms): 9 s on 4 vCPUs (AMD EPYC).", "r²SCAN single point, 2 runs (16 atoms): 31 s (180 k-points, light settings) and 36 s (48 k-points, spin-polarised) on 4 vCPUs (Intel Xeon).", "r²SCAN single point, 21 runs (spin-polarised): from 13 s (16 atoms, 180 k-points, light settings) to 88 s (32 atoms, 224 k-points) on 16 vCPUs, summing to 12 min.", "r²SCAN relaxation, 5 runs (spin-polarised): from 57 s (16 atoms, 210 k-points, 7 steps) to 2.0 min (16 atoms, 210 k-points, 10 steps) on 16 vCPUs, summing to 7.3 min.", "r²SCAN single point with band energies (16 atoms, 500 k-points, bands at 240 k-points, spin-polarised): 97 s on 16 vCPUs (Intel Xeon).", "Together these used 5.7 vCPU-hours."]}}